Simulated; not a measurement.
{"property": "XPS core-level shifts at a defect", "host": "α-quartz SiO₂", "formula": "SiO2", "space_group": "P3_221", "defect": "an interstitial Si", "symbol": "Si_i(+4)", "charge": 4, "series": ["Core-level shifts of the host's atoms around native defects in α-quartz SiO₂"], "method": "Every value is calculated by DFT, and not measured, in the plane-wave PAW program VASP 6.6.1. The cell has 144 sites, on a lattice from r²SCAN in our DFT code, with one mean-value k-point, a cutoff of 410 eV and the PAW files O and Si_GW. The start is the lowest state of this charge in an earlier search of many sites, shapes and spins, in r²SCAN and HSE06. Its relaxation is in the meta-GGA r²SCAN, as a closed shell. That state's bonds, charges and core levels are used to choose at most three atoms, within 5.5 Å of the defect. On that structure, r²SCAN, the screened hybrid HSE06 and the GGA PBEsol give each one's binding energy as the difference of two total energies (ΔSCF), without and with a whole core hole. Its electron leaves the cell, the valence electrons relax, and the atoms and the other core electrons are held. The hole has no spin, and there is no spin–orbit coupling. Such an energy holds a constant of the PAW file, so only its shift is given, from a reference in the same supercell. Our own code aligns each cell with the perfect one by its far atoms' core levels, and takes out the potential of a charged defect's images, as Kumagai and Oba's point charges (Phys. Rev. B 89, 195205) in the crystal's calculated static permittivity. Bader charges are from critic2, with the smooth valence density summed in the whole density's basins, so they can differ from all-electron ones. The warm-ups start from neutral atoms' density, which in a charged cell draws a harmless warning from VASP's mixer (BRMIX).", "definitions": "A positive shift is to a higher binding energy. It's that between two peaks of one sample, with one Fermi level, in the limit of few defects. A defect that moves the Fermi level also moves all the peaks together, which isn't counted. A charged defect's own potential is counted, with no screening by free carriers or by a nearby defect of the other sign. The initial-state part is from the Kohn–Sham core level in the ground state, and the screening part is the rest, which is negative where the electrons screen the hole better than at the reference. The final state is the one that an SCF with a closed shell reached, and there are no satellites, widths or intensities. Few atoms lie beside a dilute defect, so a shift doesn't show that its peak could be seen. A small v is a vacancy.", "lab_check": "This method missed its lab check, whose mark was a mean miss of 25%. On 36 shifts of a host's atom with one or two known bonds changed, r²SCAN's mean miss was 0.63 eV, or 56% of the measured shifts' mean size (59% in HSE06 and 52% in PBEsol). Of the 34 that were measured at 0.3 eV or more, it gave 33 the right sign and 1 almost no shift, but it gave the smaller shift of Si–H in silicon the wrong sign. All are lines of O, C, Si, Ge or As, so no metal's line was checked, and none was measured at a lone defect in a bulk crystal. They are of the same bond at a surface, at an interface or in a film, where its strain, screening and charge differ. Our shift was too large in 13 of the 14 where our defect was charged (mostly O–H), and too small in 15 of the 22 where it was neutral. On 6 shifts between two forms of a guest, mostly in heavily doped or implanted samples, r²SCAN's mean miss was 2.55 eV (89%), with every sign right. Most of that miss is from two shifts in SiO₂ between forms of opposite charge, which it made about 2.5 times too large.", "known_error": "In our tests in r²SCAN, a cell about twice as large moved 35 shifts at 16 charged defects by a mean 0.02 eV (1.5% of their mean size) and at most 0.08, and 12 shifts at 6 neutral ones by a mean 0.04 eV (6%) and at most 0.15, at a deep defect in silicon. A cutoff of 600 eV with harder PAW files for the light elements moved 20 shifts by a mean 0.01 eV (0.7%). Like atoms' core levels in the perfect cells differ by up to 0.04 eV, and mostly by under 0.01, so a shift of under 0.1 eV means little. Searching 47 defects again, with three times the random moves, found a state that was over 0.1 eV lower at 5 of their 154 stable charges (3%), all in oxides.", "notes": ["In r²SCAN the core levels of the atoms far from Si_i(+4) scatter by 0.22 eV, so its alignment is less sure, and any error in that moves all its shifts alike.", "In our tests on a few gas molecules, the frozen core of this PAW file for Si made Si 2p shifts about 10% larger than all-electron ΔSCF's in PySCF with bonds to F or Cl, and about 20% with bonds to O."], "lines": [{"line": "Si 2p", "atom": "Si2", "which": "part of the defect itself, on no site of Si's own or sharing one", "neighbours_in_r²SCAN": "4 O at 1.56 to 1.75 Å and 1 Si at 2.62 Å", "Bader_charge_in_r²SCAN_e": 3.2, "against": "the line of Si in the perfect crystal", "shift_eV": {"r²SCAN": 4.65, "HSE06": 4.71, "PBEsol": 4.54}, "agreement_between_methods": "The three methods agree on the sign. They span 0.17 eV, or 4% of their mean size.", "parts_in_r²SCAN_eV": {"initial_state": 4.77, "screening": -0.12}, "alignment_and_images_included_in_r²SCAN_eV": 2.81, "reference_sites_in_r²SCAN": [{"neighbours": "4 O at 1.61 to 1.62 Å", "Bader_charge_e": 3.23}]}, {"line": "O 1s", "atom": "O8", "which": "the O whose bonds the defect changes most, or one of several such, which is on or near a site of its own, 1.8 Å from the nearest part of the defect", "neighbours_in_r²SCAN": "3 Si at 1.73 to 1.80 Å", "Bader_charge_in_r²SCAN_e": -1.65, "against": "the line of O in the perfect crystal", "shift_eV": {"r²SCAN": 5.38, "HSE06": 5.45, "PBEsol": 5.27}, "agreement_between_methods": "The three methods agree on the sign. They span 0.18 eV, or 3% of their mean size.", "parts_in_r²SCAN_eV": {"initial_state": 5.68, "screening": -0.3}, "alignment_and_images_included_in_r²SCAN_eV": 2.68, "reference_sites_in_r²SCAN": [{"neighbours": "2 Si at 1.61 to 1.62 Å", "Bader_charge_e": -1.62}]}], "structure_in_r²SCAN": {"shape": "One Si lies between the sites, with 4 O at 1.57 to 1.75 Å and 1 Si at 2.62 Å. One Si lies between the sites, with 4 O at 1.56 to 1.75 Å and 1 Si at 2.62 Å. A 4-fold site of Si is empty, 2.37 Å from the Si and 2.23 Å from the Si. Those two atoms are 4.60 Å apart.", "largest_force_eV_per_Å": 0.02, "triplet_above_the_closed_shell_at_this_structure_and_k_point_eV": 6.02, "nearest_and_most_shifted_atoms": {"columns": "atom, x, y and z (Å from the defect's middle), Bader charge (e), and initial-state shift (eV; O 1s and Si 2p) from its own site in the perfect crystal, or for one of the defect's own atoms from its reference", "rows": ["Si1 -1.176 -2.003 0.011 +3.19 +4.73", "Si2 1.159 1.957 -0.015 +3.20 +4.77", "O3 1.720 0.696 0.710 -1.60 +3.78", "O4 -0.229 1.781 -0.706 -1.60 +3.85", "O5 -1.303 -0.904 1.125 -1.58 +3.70", "O6 -0.165 -1.560 -1.109 -1.58 +3.74", "O7 1.262 3.435 0.913 -1.65 +5.59", "O8 -2.651 -2.695 -0.629 -1.65 +5.68", "O9 -1.000 -3.617 0.672 -1.65 +5.67", "O10 2.379 2.784 -0.966 -1.64 +5.61", "Si11 -2.476 -4.274 0.051 +3.21 +4.52", "Si12 2.483 4.218 -0.017 +3.21 +4.37", "Si13 1.026 -2.400 -1.888 +3.23 +2.78", "Si14 -2.622 -0.302 1.924 +3.23 +2.76", "O15 -0.505 2.576 2.435 -1.60 +3.14", "Si16 -0.123 3.997 1.830 +3.22 +3.45"]}, "primitive_cell_Å": ["4.9192 0.0000 0.0000", "-2.4596 4.2602 0.0000", "0.0000 0.0000 5.4160"], "supercell_matrix": [[-2, 1, 0], [-2, -3, 0], [2, 1, 2]], "nearest_image_Å": 13}, "run_times": ["r²SCAN relaxation in VASP, with core levels and a triplet's single point (145 atoms): 1,186 s on 16 vCPUs (Intel Xeon).", "r²SCAN relaxation of the perfect cell in VASP, with core levels and Bader charges (144 atoms): 271 s on 16 vCPUs (Intel Xeon).", "r²SCAN single point in VASP, and its Bader charges in critic2, 2 runs (144 to 145 atoms): 191 to 302 s each on 16 vCPUs (AMD EPYC).", "r²SCAN single points without a core hole and with each, in VASP, from a semilocal warm-up, 3 runs (144 to 145 atoms): 248 to 630 s each on 16 vCPUs (AMD EPYC, Intel Xeon).", "HSE06 single point without a core hole, in VASP, from a semilocal warm-up, 2 runs (144 to 145 atoms): 608 to 953 s each on 16 vCPUs (AMD EPYC).", "HSE06 single point with a core hole, in VASP, from a semilocal warm-up, 4 runs (144 to 145 atoms): 472 to 1,044 s each on 16 vCPUs (AMD EPYC, Intel Xeon).", "PBEsol single points without a core hole and with each, in VASP, from a semilocal warm-up, 3 runs (144 to 145 atoms): 152 to 201 s each on 16 vCPUs (AMD EPYC).", "PBEsol single point without a core hole, in VASP, from a semilocal warm-up (144 atoms): 74 s on 16 vCPUs (Intel Xeon)."]}